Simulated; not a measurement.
{"series": "A molecule parts over two of the surface's atoms (the proton's relay: none; the surface: fluorinated bixbyite Y₂O₃(111), with 9.3 F per nm²; the site: 2; the cation's halogens: F₂; the atoms to which its halves are drawn: Y and O)", "what_changes": "the etchant", "about": "These values are gathered from the members' own records, and the series may have further members that aren't given here. A pair of members is compared in the methods that have both. The methods disagree on it if two put it in opposite orders, each by more than any stated margin, and it's otherwise too close to tell if one is within that margin. Signs are counted likewise. A percentage is null where the mean size is within the margin. Agreement between methods doesn't show that they're right.", "quantities": [{"quantity": "the adsorption energy, in eV"}, {"quantity": "the reaction energy, in eV", "methods_and_checks": ["Plane-wave PAW DFT on slabs in VASP 6.6.1, with no zero-point terms. A learned potential proposed the structures, r²SCAN+rVV10 converged them, and any other method is a single point on those. This sort of step hasn't been checked against measurements. Where 17 saddles from the same search were set against experiments, mostly for small molecules on silicon and metals, r²SCAN+rVV10's energy from the gas was off by 0.38 eV on average (70% of their mean size), and too low in 16. These checks, and any counts of repeated searches, are from calculations in our DFT code, another code. The quickest 26 of 28 steps that were searched afresh in both codes had the same sort of outcome, though in one a search found only a part of the path. Their r²SCAN+rVV10 barriers and other energies differed by a mean 0.018 eV (under 2%), and by at most 0.05 eV but for two reaction energies (0.13 and 0.28 eV), whose searches probably found different products. The other 2 weren't compared. RPBE has no dispersion term, so can put a state that dispersion binds, as it does a large adsorbed molecule, far too high. The methods' agreement is therefore also counted without it."], "members": [{"member": "HCl", "note": "Its own record lists a doubt. Its path ends as *YF₂–Cl + H (on 1 O).", "r²SCAN+rVV10": -1.68, "HSE06-D3(BJ)": -1.71, "rev-vdW-DF2": -1.43, "RPBE": -0.93}, {"member": "HF", "note": "Its own record lists a doubt. Its path ends as *YF₂–F + H (on 1 O).", "r²SCAN+rVV10": -1.62, "HSE06-D3(BJ)": -1.53, "rev-vdW-DF2": -1.43, "RPBE": -1.01}], "agreement": {"margin": 0.03, "all methods but RPBE": {"on_each_member's_sign": {"agree": 2, "disagree": 0}, "on_each_pair's_order": {"agree": 0, "disagree": 0, "too_close_to_tell": 1}}, "all methods": {"on_each_member's_sign": {"agree": 2, "disagree": 0}, "on_each_pair's_order": {"agree": 0, "disagree": 1}}, "HSE06-D3(BJ) against r²SCAN+rVV10": {"on_each_member's_sign": {"agree": 2, "disagree": 0}, "on_each_pair's_order": {"agree": 1, "disagree": 0}, "mean_difference": 0.03, "mean_absolute_difference_as_percent_of_the_mean_size": 3.6, "mean_absolute_difference_in_changes_between_members_as_percent_of_their_mean_size": 200.0}, "rev-vdW-DF2 against r²SCAN+rVV10": {"on_each_member's_sign": {"agree": 2, "disagree": 0}, "on_each_pair's_order": {"agree": 0, "disagree": 0, "too_close_to_tell": 1}, "mean_difference": 0.22, "mean_absolute_difference_as_percent_of_the_mean_size": 13.3, "mean_absolute_difference_in_changes_between_members_as_percent_of_their_mean_size": 100.0}, "RPBE against r²SCAN+rVV10": {"on_each_member's_sign": {"agree": 2, "disagree": 0}, "on_each_pair's_order": {"agree": 0, "disagree": 1}, "mean_difference": 0.68, "mean_absolute_difference_as_percent_of_the_mean_size": 41.2, "mean_absolute_difference_in_changes_between_members_as_percent_of_their_mean_size": 233.3}}}]}